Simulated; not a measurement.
{"formula": "CoPt", "space_group": "P4/nmm", "property": "magnetocrystalline anisotropy and orbital moments", "method": {"name": "r²SCAN with spin–orbit coupling, in the projected form, by second variation, summed by tetrahedra", "program": "dft", "known_error": "On 20 ferromagnetic metals in our tests, given their measured structures and orders, it had the measured easy direction for 16 and the anisotropy constant within a factor of two for 10, but another order can reverse its sign. r²SCAN has no unique form for spins that can tilt. On 60 random magnets with small cells, in the DFT code but with smearing, older PAW data and coarser k-meshes, the spin–orbit part in its multicollinear form, which we trust less, differed from the projected form's by a median of 21%, and had the other sign for 6. In the projected form, second variation came within 10% of self-consistent runs for 56 of the 58 of those that had both."}, "notes": ["With so heavy an element, second variation can be a third off a self-consistent result.", "The anisotropy is for 0 K, and includes the dipolar energy. We haven't tested the orbital moments against measurements.", "The remaining notes are on the crystal's structure and ground state.", "r²SCAN puts the magnetic metals Cr, Fe and Co too low in energy beside many of their compounds, so one that has been made can seem unstable, most of all where that element is among its competing phases.", "r²SCAN can give a metal moments that are too large, or that the real one lacks, and can choose the wrong order."], "caution": "The crystal's structure or ground state is in some doubt; see the notes after the results.", "values": {"anisotropy_constant_MJ_per_m3": -7.98, "anisotropy_energy_meV_per_magnetic_atom": -1.3, "easy_plane_at_right_angles_to": "c", "direction_is_clear_of_the_k_point_error": true, "field_that_turns_it_out_of_the_plane_T": 19, "spin_magnetisation_T": 1.03, "orbital_moments_μB": {"spins along c": {"Co": 0.067, "Pt": 0.08}, "spins along a": {"Co": 0.065, "Pt": 0.085}}}, "measured": ["Measured on CoPt (L1_0, P4/mmm): magnetic anisotropy constant 4.9 MJ/m³ (300 K, uniaxial Ku).", "Measured on CoPt (L1_0): magnetic anisotropy constant 4.9 MJ/m³ (298 K, uniaxial constant Ku).", "Measured on CoPt (L1_0 (CuAu I type), ordered, P4/mmm): magnetic anisotropy constant 5 MJ/m³.", "Measured on CoPt (L1_0, P4/mmm): saturation magnetisation 0.99 T (298 K).", "Measured on CoPt (L1_0, P4/mmm): saturation magnetisation 1.01 T (298 K).", "Measured on CoPt (L1_0, P4/mmm): saturation magnetisation 1.01 T."], "structure": {"origin_choice": 2, "cell": {"a": 2.723, "c": 7.121}, "sites": [["Co", "2c", 0.25, 0.25, 0.1014], ["Pt", "2c", 0.25, 0.25, 0.6474]], "relaxed_in": "r²SCAN", "starting_structure": "a calculated one from the Alexandria database"}, "ground_state": {"method": "r²SCAN", "program": "dft", "energy_above_hull_meV_per_atom": 68, "magnetic_order": "ferromagnetic"}, "notes_on_the_results": {"notes": ["Spin–orbit coupling is added to the collinear state by second variation. In r²SCAN the spin moments within atomic spheres are Co 2.13, Pt 0.31 μB. The magnetic atoms are taken to be those of Co.", "The spins lie in the plane at right angles to c. Along c they cost 1.31 meV per magnetic atom more, so K = −7.98 MJ/m³, to within about 0.66 from the k-points and how they are summed.", "In meV per magnetic atom, the energy along a less that along c is made of −1.06 from spin–orbit coupling in second variation with smearing, −0.22 from removing the smearing and −0.04 from the dipolar fields between the atoms (without a sample's shape). Half the change in each element's spin–orbit energy is Co −0.22, Pt −0.19. That splits what two elements cause together equally between them, and would add up to the first part if second order were exact. Here the shares add up to −0.41, which is far from it, so they are at best a rough guide to which element causes the anisotropy.", "Orbital moments are means over a site's atoms, projected on orthogonalised (Löwdin) atomic orbitals, in second variation, and positive where parallel to the atom's spin.", "As a magnet it has no easy axis, and so no magnetic hardness.", "The dipolar part is summed over the spin density of the run without spin–orbit coupling. It leaves out each atom's field on itself, taking an atom to be all the points that lie nearest to it.", "In its projected form, r²SCAN sees the spin density only along the direction that is being tested, so a tilt of the spins away from that direction has no exchange field.", "By the DFT code's own check, second variation's spin–orbit part may be off even in sign, through terms of higher order in the coupling or too coarse a k-mesh.", "The finest k-mesh has 27,000 points. The directions' energies are summed on it by tetrahedra, which have no smearing but converge more slowly with the k-mesh. The density, the spin and orbital moments and the elements' shares have a Gaussian smearing of 0.1 eV. The PAW data and the cutoff, of 627 eV, are the defaults of the DFT code.", "The remaining notes are on the crystal's structure and ground state.", "Another structure of this formula, a measured one (COD 1525472) in space group P4/mmm, lies 65 meV per atom below the crystal."]}, "run_times": {"this_property": ["r²SCAN single point (4 atoms, 1,000 k-points, spin-polarised): 35 s on 4 vCPUs (Intel Xeon).", "NumPy and SciPy, dipolar sum over the spin density: 3 s on 4 vCPUs (Intel Xeon).", "r²SCAN single point with force-theorem magnetic anisotropy, continued from the converged state, 2 runs (4 atoms, 1,000 k-points, spin-polarised): 3.2 min (8,000-point k-mesh for the non-self-consistent bands) and 8.7 min (27,000-point k-mesh for the non-self-consistent bands) on 4 vCPUs (Intel Xeon).", "Together these used 50 vCPU-minutes."]}}